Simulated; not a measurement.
{"formula": "Cs2RbBi2Br9", "space_group": "P321", "property": "electric field gradients and quadrupole couplings", "method": {"name": "r²SCAN+rVV10", "program": "dft", "known_error": "In our tests on 74 crystals, 83 quadrupole couplings of various elements lay typically 10% from the measured ones, and within 25% four times in five, though small ones can be far off."}, "notes": ["The gradients are for atoms at rest. Vzz is the tensor's principal value of largest size. A coupling is the size of eQVzz/h, for the isotope's tabulated quadrupole moment Q (Stone, IAEA, INDC(NDS)-0833, 2021, and for Bi arXiv:2503.19488). A site's number counts its element's sites in the structure's order. The gradients are calculated with harder PAW data than usual, which can change the gradients at elements other than Bi by about a tenth.", "Spin–orbit coupling is left out, which can move the gradients at and beside Bi. In our tests it moved some heavy elements' by next to nothing, and Bi's in Bi₂Se₃ by over half.", "The remaining notes are on the crystal's structure and ground state.", "Without spin–orbit coupling, the gap in r²SCAN+rVV10 of a compound of Pb, Bi or Po can be far wider than the real one, as it is in PbTe and Bi₂Te₃.", "With spin–orbit coupling a gap in r²SCAN+rVV10 is usually too narrow, so it needn't be nearer the real one than the gap without."], "structure": {"cell": {"a": 7.875, "c": 9.788}, "sites": [["Cs", "2d", "1/3", "2/3", 0.3369], ["Rb", "1a", 0, 0, 0], ["Bi", "2d", "1/3", "2/3", 0.8087], ["Br", "3e", 0.4526, 0, 0], ["Br", "6g", 0.1495, 0.8225, 0.6612]], "relaxed_in": "r²SCAN+rVV10", "starting_structure": "a calculated one, made by putting other elements into a structure from the Materials Project or the Crystallography Open Database and relaxing it with the learned potential PET-OMat"}, "values": {"sites": {"Cs": {"Vzz_1e21_V_per_m2": 1.24, "asymmetry": 0.0, "isotope": "133Cs", "quadrupole_coupling_size_MHz": 0.103, "highest_NQR_line_MHz": 0.022}, "Rb": {"Vzz_1e21_V_per_m2": 0.73, "asymmetry": 0.0, "isotope": "87Rb", "quadrupole_coupling_size_MHz": 2.37, "highest_NQR_line_MHz": 1.18}, "Bi": {"Vzz_1e21_V_per_m2": -2.98, "asymmetry": 0.0, "Vzz_axis": "along c", "isotope": "209Bi", "quadrupole_coupling_size_MHz": 30.4, "highest_NQR_line_MHz": 5.06}, "Br1": {"Vzz_1e21_V_per_m2": 22.4, "asymmetry": 0.09, "isotope": "79Br", "quadrupole_coupling_size_MHz": 167, "highest_NQR_line_MHz": 83.6}, "Br2": {"Vzz_1e21_V_per_m2": 27.1, "asymmetry": 0.07, "isotope": "79Br", "quadrupole_coupling_size_MHz": 202, "highest_NQR_line_MHz": 101}}}, "ground_state": {"method": "r²SCAN+rVV10", "program": "dft", "energy_above_hull_meV_per_atom": 10, "magnetic_order": "none"}, "notes_on_the_results": {"notes": ["By Löwdin's projections, Bi's p orbital along the axis of Vzz holds 0.70 electrons, and the two across it 0.68 each on average. These counts move charge from anions to cations, so they compare only between sites with like neighbours, and to about 0.03 electron. In our tests an imbalance of under 0.2 electron followed the gradient poorly."]}, "run_times": {"this_property": ["r²SCAN+rVV10 single point with electric field gradients (14 atoms, 100 k-points, 800 eV cutoff): 4.5 min on 4 vCPUs (Intel Xeon).", "r²SCAN+rVV10 single point (14 atoms, 100 k-points): 99 s on 4 vCPUs (Intel Xeon).", "Together these used 25 vCPU-minutes."]}}